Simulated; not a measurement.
{"material": "amorphous SiO₂/largely crystalline HfO₂ with an oxide layer of 75% Y and 25% Ga", "family": "dipole layers between amorphous silica and largely crystalline hafnia", "design": {"dopant": "Ga", "codopant": "Y", "share": 75}, "added_cations_1e14_per_cm2": {"Ga": 1.81, "Y": 5.44}, "method": "Learned potentials made this structure. NEP89 quenched the two films, and PET-MAD relaxed them, and then, with every mass set to 25 u, melted the middle of the stack at 5000 K, held it at 3200 K for 4.5 ps, cooled it to 1400 K in 9 ps and then to 100 K, and relaxed it. r²SCAN at 500 eV (PAW, Γ point, dipole correction) then relaxed it for up to 12 steps, towards 0.12 eV/Å. Atoms tagged 0 stayed where the potentials put them, and those tagged 2 moved as one body. The undoped stacks' and crystalline oxides' values were calculated beforehand in the DFT code, with the same PAW files. A threshold shift is the vacuum step of a blank, which is the same stack with a layer of HfO₂, less this stack's.", "check_against_measurements": "This method missed its check: for six elements, differences between mean shifts were 0.32 V off, where 0.25 was allowed and predicting no change gives 0.44. That supports a large change's direction, and not its size. The other quantities are unchecked. No measured shift was compared for Ga. Measured with Y alone, in other stacks: −0.14 V for 0.1 nm of its oxide, and −0.22 V for 0.7 nm (Zheng et al., IEEE Transactions on Electron Devices, 2022).", "limits": "There is no silicon channel, gate metal or fixed charge, and the layer was put at the interface by hand. The potentials have no explicit long-range electrostatics. PET-MAD's energies favour large dipoles more than r²SCAN's do, so it probably exaggerates differences between layers. The slab's free faces can set its gap. The melt's height is fixed by an assumed volume for each oxide, which the added thickness mostly repeats.", "note": "This is one small glass. Its step scatters from glass to glass by 0.6 to 1.2 V, depending on the layer, so only the mean of many is a prediction. A state's shares are as the DFT code divides it among the atoms, and another division would give other shares.", "zero_of_the_shifts": "The blank only adds HfO₂ to HfO₂, which should shift nothing, yet its vacuum step lies 0.26 ± 0.05 V from that of the stack with no layer, for an unknown cause. So the zero of these shifts is unsure by about that much, and those from the blank were mostly more negative than the measured ones. This layer's mean shift is negative from the blank and positive from the stack with no layer, so the calculation doesn't show which way it moves a threshold.", "threshold_shift_of_all_cells_V": {"mean": -0.229, "standard_error": 0.067, "cells": 128, "mean_from_the_stack_with_no_layer": 0.036}, "r2SCAN": {"vacuum_step_hafnia_less_silica_eV": -1.437, "slab_gap_eV": 3.836, "highest_filled_state_shares": {"O": 0.96, "Si": 0.02, "Hf": 0.01, "Y": 0.01, "Ga": 0.0}, "lowest_empty_state_shares": {"O": 0.4, "Si": 0.0, "Hf": 0.59, "Y": 0.0, "Ga": 0.0}, "threshold_shift_V": 0.553, "largest_force_left_eV_per_angstrom": 0.067, "dopants": {"Ga": {"effective_coordination_number": 4.22, "oxygen_bond_angstrom": 1.888, "share_of_its_oxygens_on_Si": 0.67, "share_of_its_oxygens_on_Hf": 0.22}, "Y": {"effective_coordination_number": 4.78, "oxygen_bond_angstrom": 2.243, "share_of_its_oxygens_on_Si": 0.58, "share_of_its_oxygens_on_Hf": 0.46}}, "Si_O_Si_bridges": 39, "oxygens_on_one_Si": 18, "O_O_bonds": 0}, "structure_from_the_learned_potentials": {"cell_angstrom": [10.5, 10.5, 29.0], "elements": "O Si O O O O Si O O O Si O O Si O O Si Si Si O O Si O O O Si Si O Si O O O Si O O Si Si O O Si O Si O Si O O O O Si Si O O Si O O Si O O Si O O O O O O O Si O O O Si O O O Hf O O O O O Hf O O Hf O O Hf O O O Hf O O O Hf O O O Hf O Hf O O O O O O O O O O O Hf O O Hf Hf Hf O O Hf O O Hf Hf Hf Hf Hf Hf Hf O O O Hf Hf Hf O O O O O O Hf O Y O O Ga O Y O O Y O O O O Y Y Y O O O Ga", "tags": "01001000101100110111010010110011010010011000100000010010000101110110111111221222111211221221211221211122211212222211212222212122211111112111121211111111111111111111", "positions_angstrom": [[7.891, 5.193, 6.337], [9.189, 2.1, 10.701], [6.822, 0.282, 8.067], [1.609, 0.13, 8.018], [2.237, 1.282, 10.124], [0.536, 1.276, 5.896], [8.693, 3.921, 7.001], [8.406, 7.182, 8.039], [2.041, 4.601, 16.213], [0.491, 7.145, 7.931], [8.605, 4.915, 10.009], [7.877, 1.708, 9.834], [2.058, 3.404, 5.387], [9.74, 7.282, 8.977], [9.714, 6.085, 10.072], [6.953, 8.584, 9.824], [4.563, 2.6, 8.276], [0.981, 1.09, 16.278], [2.326, 5.526, 11.387], [7.195, 5.695, 10.065], [5.439, 8.671, 7.77], [5.913, 1.935, 14.98], [3.94, 5.146, 5.249], [1.858, 6.798, 5.658], [2.658, 5.991, 9.909], [4.308, 0.776, 5.947], [6.446, 7.124, 10.457], [1.198, 9.202, 18.302], [6.03, 9.64, 8.921], [7.02, 7.79, 5.864], [3.294, 8.544, 19.569], [1.907, 3.934, 11.141], [7.302, 1.797, 8.333], [10.32, 8.442, 10.052], [4.41, 7.724, 5.503], [0.564, 7.515, 6.335], [0.735, 8.336, 11.429], [9.622, 7.086, 5.707], [4.414, 2.258, 5.198], [2.917, 2.628, 10.944], [9.415, 1.262, 12.029], [1.221, 1.483, 8.82], [6.127, 2.892, 8.374], [3.434, 6.524, 5.985], [3.457, 5.474, 12.575], [3.928, 3.719, 7.321], [5.436, 10.142, 5.59], [4.317, 1.161, 7.539], [8.194, 6.815, 6.458], [3.628, 3.622, 5.732], [8.135, 2.38, 7.049], [2.415, 0.341, 16.304], [0.884, 2.815, 6.316], [3.536, 6.479, 7.594], [10.328, 1.763, 9.543], [1.424, 10.497, 6.396], [8.848, 4.271, 8.562], [2.868, 0.084, 5.659], [5.616, 8.594, 6.154], [8.982, 3.712, 11.034], [0.703, 9.109, 6.077], [6.319, 8.545, 19.436], [1.208, 6.718, 11.847], [4.904, 10.282, 9.914], [10.112, 3.799, 6.228], [4.025, 2.896, 9.784], [3.549, 7.048, 9.082], [1.507, 2.741, 7.833], [4.953, 6.967, 9.863], [2.059, 9.295, 11.511], [0.702, 3.982, 15.528], [3.317, 2.19, 12.406], [6.427, 9.289, 16.57], [10.292, 0.167, 15.737], [10.009, 0.635, 22.272], [8.262, 10.018, 21.985], [10.056, 0.958, 20.168], [6.51, 9.696, 23.797], [8.26, 7.295, 21.793], [8.257, 2.045, 21.786], [10.052, 5.263, 18.147], [4.799, 0.625, 18.28], [9.821, 7.066, 15.889], [4.758, 8.549, 23.374], [10.005, 6.163, 20.067], [6.563, 0.897, 20.178], [1.258, 8.551, 23.378], [1.258, 4.772, 21.988], [0.65, 4.64, 14.069], [4.758, 10.02, 21.982], [8.258, 3.296, 23.372], [6.549, 6.151, 20.207], [8.259, 4.77, 21.985], [1.271, 6.387, 18.045], [8.184, 7.42, 19.678], [3.01, 2.004, 23.741], [3.013, 7.255, 23.75], [7.211, 0.993, 14.44], [6.509, 5.884, 22.276], [2.805, 0.81, 20.038], [9.954, 10.115, 18.624], [0.782, 1.385, 17.902], [4.756, 4.771, 21.986], [6.505, 7.256, 23.745], [6.508, 2.004, 23.739], [2.946, 6.176, 20.239], [6.431, 3.277, 19.194], [4.755, 7.296, 21.79], [4.328, 5.402, 15.396], [4.756, 2.045, 21.785], [10.005, 2.003, 23.744], [1.258, 10.02, 21.985], [3.008, 0.635, 22.27], [1.255, 7.298, 21.795], [6.889, 6.252, 15.474], [8.164, 2.33, 19.678], [8.26, 8.548, 23.376], [1.356, 7.574, 19.708], [3.007, 9.697, 23.798], [1.255, 2.047, 21.788], [4.757, 3.296, 23.371], [10.01, 9.695, 23.801], [10.006, 7.253, 23.754], [8.032, 7.716, 16.176], [10.008, 5.886, 22.279], [1.354, 2.296, 19.677], [1.257, 3.298, 23.374], [6.51, 0.633, 22.27], [3.007, 5.886, 22.278], [6.644, 10.163, 18.309], [9.941, 4.106, 16.512], [3.07, 3.215, 19.277], [5.042, 8.588, 14.099], [2.993, 6.401, 16.559], [4.74, 7.051, 19.681], [4.759, 2.16, 19.641], [6.508, 4.444, 23.799], [8.243, 6.153, 18.02], [8.459, 8.821, 18.025], [9.94, 3.497, 19.285], [7.949, 8.861, 14.511], [10.008, 4.443, 23.801], [3.088, 9.935, 18.122], [3.006, 4.444, 23.801], [5.427, 6.525, 13.705], [3.586, 8.502, 16.836], [4.574, 6.066, 17.934], [3.148, 9.878, 10.14], [6.506, 7.138, 12.041], [6.019, 4.741, 16.802], [4.832, 0.655, 14.978], [6.184, 2.601, 16.441], [3.312, 3.715, 13.986], [10.394, 8.688, 12.796], [8.286, 0.934, 18.243], [2.878, 8.493, 9.033], [2.248, 7.392, 14.91], [0.361, 6.817, 14.057], [3.228, 9.419, 14.799], [9.205, 0.007, 13.753], [9.948, 8.669, 20.024], [5.38, 3.184, 14.098], [1.148, 2.398, 15.31], [6.277, 9.808, 14.779]]}, "structure_after_r2SCAN": {"cell_angstrom": [10.5, 10.5, 29.0], "elements": "O Si O O O O Si O O O Si O O Si O O Si Si Si O O Si O O O Si Si O Si O O O Si O O Si Si O O Si O Si O Si O O O O Si Si O O Si O O Si O O Si O O O O O O O Si O O O Si O O O Hf O O O O O Hf O O Hf O O Hf O O O Hf O O O Hf O O O Hf O Hf O O O O O O O O O O O Hf O O Hf Hf Hf O O Hf O O Hf Hf Hf Hf Hf Hf Hf O O O Hf Hf Hf O O O O O O Hf O Y O O Ga O Y O O Y O O O O Y Y Y O O O Ga", "tags": "01001000101100110111010010110011010010011000100000010010000101110110111111221222111211221221211221211122211212222211212222212122211111112111121211111111111111111111", "positions_angstrom": [[7.891, 5.193, 6.337], [9.181, 2.148, 10.678], [6.822, 0.282, 8.067], [1.609, 0.13, 8.018], [2.236, 1.235, 10.101], [0.536, 1.276, 5.896], [8.693, 3.921, 7.001], [8.406, 7.182, 8.039], [1.704, 4.48, 15.812], [0.491, 7.145, 7.931], [8.534, 4.929, 9.979], [7.883, 1.706, 9.822], [2.058, 3.404, 5.387], [9.74, 7.282, 8.977], [9.625, 6.118, 10.096], [6.932, 8.572, 9.827], [4.563, 2.6, 8.276], [0.612, 1.06, 15.898], [2.163, 5.49, 11.282], [7.105, 5.672, 9.931], [5.439, 8.671, 7.77], [5.617, 1.852, 14.669], [3.94, 5.146, 5.249], [1.858, 6.798, 5.658], [2.566, 5.969, 9.83], [4.308, 0.776, 5.947], [6.418, 7.099, 10.422], [0.785, 9.231, 17.861], [6.03, 9.64, 8.921], [7.02, 7.79, 5.864], [2.87, 8.654, 19.152], [1.776, 3.891, 11.006], [7.302, 1.797, 8.333], [10.319, 8.478, 10.007], [4.41, 7.724, 5.503], [0.564, 7.515, 6.335], [0.71, 8.353, 11.39], [9.622, 7.086, 5.707], [4.414, 2.258, 5.198], [2.846, 2.619, 10.891], [9.399, 1.31, 12.0], [1.221, 1.483, 8.82], [6.127, 2.892, 8.374], [3.434, 6.524, 5.985], [3.299, 5.396, 12.442], [3.928, 3.719, 7.321], [5.436, 10.142, 5.59], [4.317, 1.161, 7.539], [8.194, 6.815, 6.458], [3.628, 3.622, 5.732], [8.135, 2.38, 7.049], [2.0, 0.259, 15.747], [0.884, 2.815, 6.316], [3.536, 6.479, 7.594], [10.339, 1.805, 9.546], [1.424, 10.497, 6.396], [8.848, 4.271, 8.562], [2.868, 0.084, 5.659], [5.616, 8.594, 6.154], [8.907, 3.746, 11.022], [0.703, 9.109, 6.077], [5.901, 8.67, 18.987], [1.101, 6.727, 11.755], [4.904, 10.278, 9.916], [10.112, 3.799, 6.228], [3.996, 2.891, 9.775], [3.5, 7.044, 9.082], [1.507, 2.741, 7.833], [4.874, 6.99, 9.935], [2.077, 9.267, 11.572], [0.321, 3.922, 15.131], [3.158, 2.149, 12.35], [6.04, 9.238, 16.161], [9.826, 0.135, 15.627], [9.579, 0.764, 21.826], [7.832, 10.147, 21.539], [9.646, 1.081, 19.714], [6.08, 9.825, 23.35], [7.83, 7.424, 21.346], [7.827, 2.174, 21.339], [9.613, 5.443, 17.582], [4.349, 0.654, 17.841], [9.428, 6.868, 15.796], [4.329, 8.678, 22.928], [9.596, 6.289, 19.556], [6.129, 1.0, 19.721], [0.828, 8.68, 22.931], [0.828, 4.901, 21.541], [0.262, 4.656, 13.71], [4.328, 10.148, 21.536], [7.828, 3.425, 22.925], [6.123, 6.279, 19.79], [7.83, 4.899, 21.539], [0.94, 6.405, 17.612], [7.757, 7.527, 19.26], [2.58, 2.133, 23.295], [2.584, 7.384, 23.304], [6.912, 0.916, 14.1], [6.079, 6.013, 21.83], [2.427, 0.953, 19.644], [9.559, 10.199, 18.18], [0.558, 1.417, 17.503], [4.327, 4.9, 21.54], [6.076, 7.385, 23.298], [6.078, 2.133, 23.293], [2.526, 6.29, 19.802], [6.022, 3.37, 18.725], [4.325, 7.425, 21.344], [4.012, 5.339, 15.138], [4.327, 2.174, 21.339], [9.575, 2.132, 23.298], [0.828, 10.149, 21.538], [2.578, 0.764, 21.824], [0.826, 7.427, 21.349], [6.54, 6.173, 15.184], [7.788, 2.433, 19.217], [7.83, 8.677, 22.93], [0.936, 7.645, 19.263], [2.578, 9.826, 23.351], [0.825, 2.176, 21.341], [4.327, 3.425, 22.925], [9.58, 9.824, 23.354], [9.576, 7.382, 23.307], [7.601, 7.677, 15.892], [9.578, 6.015, 21.833], [0.948, 2.441, 19.241], [0.827, 3.427, 22.927], [6.081, 0.762, 21.823], [2.578, 6.015, 21.832], [6.221, 10.282, 17.839], [9.569, 4.065, 16.12], [2.674, 3.324, 18.814], [4.725, 8.482, 13.684], [2.639, 6.362, 16.244], [4.333, 7.182, 19.253], [4.317, 2.21, 19.2], [6.078, 4.573, 23.353], [7.712, 6.192, 17.649], [8.063, 8.88, 17.617], [9.527, 3.596, 18.808], [7.696, 8.757, 14.2], [9.578, 4.572, 23.355], [2.677, 9.947, 17.644], [2.577, 4.573, 23.355], [5.188, 6.382, 13.422], [3.219, 8.475, 16.443], [4.226, 6.081, 17.585], [3.15, 9.881, 10.152], [6.594, 7.027, 11.995], [5.69, 4.654, 16.561], [4.522, 0.586, 14.566], [5.845, 2.414, 16.181], [3.066, 3.678, 13.898], [10.311, 8.742, 12.702], [7.889, 1.0, 17.819], [2.834, 8.496, 9.064], [1.838, 7.311, 14.613], [-0.094, 6.791, 13.853], [2.861, 9.302, 14.282], [8.921, -0.009, 13.58], [9.532, 8.795, 19.612], [5.178, 3.203, 13.889], [0.683, 2.324, 14.874], [5.937, 9.726, 14.361]]}, "run_times": ["melt and quench of 2 cells with the learned potential PET-MAD, 64 runs (164 atoms): 2,831 to 5,038 s each on 4 vCPUs (AMD EPYC, Intel Xeon).", "r²SCAN relaxation, 128 runs (164 atoms): 103 to 878 s each on 16 vCPUs (AMD EPYC, Intel Xeon).", "HSE06 single point, 4 runs (164 atoms): 434 to 702 s each on 16 vCPUs (AMD EPYC, Intel Xeon)."]}